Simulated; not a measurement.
{"material": "Ta(110) on Al₂O₃(01−12) (corundum structure)", "family": "metal films on oxides and halides", "design": {"metal": "Ta(110)", "substrate": "Al2O3(01-12)"}, "interface": "Ta(110) on Al₂O₃(01−12) (corundum structure)", "metal_structure": "bcc", "model": "A clean film on a clean face, at 0 K. It is strained to a common cell with at least six of its atoms to a layer, and never to a smaller one or a multiple of that, even where the two lattices match, so it usually meets the face at many different sites. The work of adhesion is the work to part them, or twice the metal's surface energy if that is less. The contact angle follows from it by the Young–Dupré equation.", "method": "r²SCAN+rVV10 with PAW at 450 eV, in the DFT code. The learned potential PET-MAD searched for the face's reconstruction and the film's placing, and DFT relaxed the lowest that it found, with the ceramic's lower half held and the film's outer layers rigid. There is no dipole correction. Each material's crystal and surface energy, and an insulator's band edges, were calculated once beforehand, and aren't among this design's timed runs.", "check_against_measurements": {"summary": "The work of adhesion was compared with published wetting, mostly read at second hand (Harding 1970, Ogino 1973, Li 1992, Gladkikh 2015, and others). Nearly all is of liquid drops, whose works were divided by 0.78, the median ratio of the liquids' measured tensions to the calculated surface energies. On 46 pairs, changes were 0.73 J/m² off, against 0.84 for predicting none, but changes of substrate alone were no better than predicting none, and Fe, Co and Ni on silica came out about 1 J/m² too low. So the least change is supported only for a change of metal. A single contact angle, fitted to all pairs, does better, at 0.60. Pairs that reacted in the laboratory were left out, though some are allowed here, such as Ti on MgO. The angle was not scored, and the height and the barrier are unchecked. Three pairs that were found later, on Y₂O₃ and BaTiO₃, were missed by 0.4 to 0.6 J/m², and leave those figures nearly as they are. Only 16 of the listed crystals were compared, so the rest are unchecked, as are films of Sb, Bi and compounds.", "properties": {"work of adhesion": {"bar": "missed, with an error in a change of 0.73 J/m² where at most 0.45 was allowed, and 73% of signs right where 80% were needed", "least_change_taken_as_resolved": "0.8 J/m²"}}, "failed": {"a work of adhesion's change between two substrates": "an error in a change of 0.68 J/m², against a bar of 0.45 and 0.60 for predicting no change"}}, "known_limit": "The work to part is the strained film's, while the metal's surface energy is the unstrained one. The contact angle, the cap on the work of adhesion and any interface energy therefore mix the two, and may be biased where the strain changes the film's area by over 5%, as it does in this cell. The size of that bias wasn't calculated.", "work_of_adhesion_J_per_m2": 2.04, "work_to_part_J_per_m2": 2.04, "work_to_part_before_sides_relax_J_per_m2": 2.92, "work_to_part_by_PET_MAD_J_per_m2": 1.65, "given_back_as_sides_relax_J_per_m2": {"film": 0.21, "ceramic": 0.66}, "contact_angle_degrees": 107, "metal_surface_energy_J_per_m2": 2.86, "ceramic_surface_energy_mean_of_both_faces_J_per_m2": 2.17, "first_layer_above_highest_ceramic_atom_angstrom": 2.05, "first_layer_to_nearest_ceramic_atom": {"Ta–O": {"least_angstrom": 2.07, "mean_angstrom": 2.54, "film_atoms": 6, "film_atoms_near_the_least": 3, "near_means_within_angstrom": 0.35}, "Ta–Al": {"least_angstrom": 2.73, "mean_angstrom": 2.89, "film_atoms": 6, "film_atoms_near_the_least": 6, "near_means_within_angstrom": 0.35}}, "in_the_top_angstrom_of_a_cell_of_the_bare_face": "4 O and 2 Al", "area_angstrom2": 48.7, "film_principal_strains": [0.0359, 0.0197], "angle_as_laid_between_film_shortest_in_plane_bond_and_face_shortest_repeat_degrees": 35.7, "k_mesh": [5, 3, 1], "electron_barrier_with_HSE06_edges_eV": 3.57, "ceramic_HSE06_gap_on_its_mesh_eV": 8.16, "barrier_range_over_the_middle_atoms_eV": 0.27, "barrier_definition": "The bulk's HSE06 conduction edge, lined up on the electrostatic potential at the slab's middle atoms, less the slab's r²SCAN+rVV10 Fermi level. The range is the span of those atoms' line-ups. That span is between single sites of a thin, relaxed slab, and isn't the mean's error. In 173 test designs the innermost atoms alone moved the mean by at most about 0.25 eV.", "bulk_HSE06_and_r2SCAN_edges_seconds_on_16_CPUs": 27, "structure_relaxed_by_PET_MAD": {"cell_angstrom": [[4.752, 0.0, 0.0], [0.0, 10.241, 0.0], [0.0, 0.0, 29.08]], "elements": ["O", "O", "O", "O", "Al", "Al", "Al", "Al", "O", "O", "O", "O", "Al", "Al", "Al", "Al", "O", "O", "O", "O", "O", "O", "O", "O", "Al", "Al", "Al", "Al", "O", "O", "O", "O", "Al", "Al", "Al", "Al", "O", "O", "O", "O", "O", "O", "O", "O", "Al", "Al", "Al", "Al", "O", "O", "O", "O", "Al", "Al", "Al", "Al", "O", "O", "O", "O", "Ta", "Ta", "Ta", "Ta", "Ta", "Ta", "Ta", "Ta", "Ta", "Ta", "Ta", "Ta", "Ta", "Ta", "Ta", "Ta", "Ta", "Ta", "Ta", "Ta", "Ta", "Ta", "Ta", "Ta"], "positions_angstrom": [[1.61, 4.013, 5.5], [1.61, 9.134, 5.5], [0.765, 1.453, 5.5], [0.765, 6.573, 5.5], [2.241, 0.559, 5.905], [2.241, 5.68, 5.905], [0.134, 3.12, 5.905], [0.134, 8.24, 5.905], [3.822, 4.595, 6.42], [3.822, 9.716, 6.42], [3.305, 2.035, 6.42], [3.305, 7.155, 6.42], [2.391, 3.477, 7.186], [2.391, 8.597, 7.186], [4.736, 0.916, 7.186], [4.736, 6.037, 7.186], [1.642, 0.176, 7.635], [1.642, 5.297, 7.635], [0.733, 2.736, 7.635], [0.733, 7.857, 7.635], [4.014, 1.002, 8.912], [4.014, 6.122, 8.912], [3.113, 3.562, 8.912], [3.113, 8.683, 8.912], [0.002, 2.791, 9.304], [0.002, 7.911, 9.304], [2.374, 0.23, 9.304], [2.374, 5.351, 9.304], [1.456, 1.672, 9.998], [1.456, 6.793, 9.998], [0.92, 4.233, 9.998], [0.92, 9.353, 9.998], [-0.003, 0.561, 10.68], [-0.002, 5.67, 10.695], [2.367, 3.116, 10.696], [2.387, 8.239, 10.682], [4.012, 2.351, 11.065], [4.029, 7.465, 11.077], [3.104, 4.903, 11.084], [3.11, 10.029, 11.061], [1.624, 3.183, 12.416], [1.689, 8.342, 12.403], [0.706, 0.632, 12.396], [0.73, 5.762, 12.413], [2.354, 4.962, 12.783], [2.346, 10.134, 12.74], [4.723, 2.437, 12.769], [4.822, 7.538, 12.745], [3.789, 3.862, 13.524], [3.869, 8.962, 13.485], [3.286, 1.304, 13.455], [3.318, 6.408, 13.534], [2.339, 2.734, 14.238], [2.469, 7.919, 14.181], [-0.039, 0.195, 14.164], [-0.039, 5.351, 14.251], [1.537, 4.466, 14.533], [1.703, 9.711, 14.57], [0.697, 1.896, 14.573], [0.837, 7.136, 14.487], [3.403, 9.247, 16.723], [5.973, 11.017, 16.493], [3.685, 12.667, 16.808], [6.003, 14.422, 16.603], [3.46, 16.102, 16.902], [5.698, 7.47, 16.528], [3.467, 7.579, 18.954], [5.864, 9.274, 18.882], [3.532, 10.946, 18.897], [5.938, 12.64, 18.926], [3.522, 14.354, 18.965], [5.848, 16.09, 18.938], [3.503, 9.25, 21.249], [5.879, 10.957, 21.249], [3.503, 12.664, 21.249], [5.879, 14.371, 21.249], [3.503, 16.078, 21.249], [5.879, 7.544, 21.249], [3.503, 7.544, 23.58], [5.879, 9.25, 23.58], [3.503, 10.957, 23.58], [5.879, 12.664, 23.58], [3.503, 14.371, 23.58], [5.879, 16.078, 23.58]]}, "structure_relaxed_by_DFT": {"cell_angstrom": [[4.752, 0.0, 0.0], [0.0, 10.241, 0.0], [0.0, 0.0, 29.08]], "elements": ["O", "O", "O", "O", "Al", "Al", "Al", "Al", "O", "O", "O", "O", "Al", "Al", "Al", "Al", "O", "O", "O", "O", "O", "O", "O", "O", "Al", "Al", "Al", "Al", "O", "O", "O", "O", "Al", "Al", "Al", "Al", "O", "O", "O", "O", "O", "O", "O", "O", "Al", "Al", "Al", "Al", "O", "O", "O", "O", "Al", "Al", "Al", "Al", "O", "O", "O", "O", "Ta", "Ta", "Ta", "Ta", "Ta", "Ta", "Ta", "Ta", "Ta", "Ta", "Ta", "Ta", "Ta", "Ta", "Ta", "Ta", "Ta", "Ta", "Ta", "Ta", "Ta", "Ta", "Ta", "Ta"], "positions_angstrom": [[1.61, 4.013, 5.5], [1.61, 9.134, 5.5], [0.765, 1.453, 5.5], [0.765, 6.573, 5.5], [2.241, 0.559, 5.905], [2.241, 5.68, 5.905], [0.134, 3.12, 5.905], [0.134, 8.24, 5.905], [3.822, 4.595, 6.42], [3.822, 9.716, 6.42], [3.305, 2.035, 6.42], [3.305, 7.155, 6.42], [2.391, 3.477, 7.186], [2.391, 8.597, 7.186], [4.736, 0.916, 7.186], [4.736, 6.037, 7.186], [1.642, 0.176, 7.635], [1.642, 5.297, 7.635], [0.733, 2.736, 7.635], [0.733, 7.857, 7.635], [4.014, 1.002, 8.912], [4.014, 6.122, 8.912], [3.113, 3.562, 8.912], [3.113, 8.683, 8.912], [0.002, 2.791, 9.304], [0.002, 7.911, 9.304], [2.374, 0.23, 9.304], [2.374, 5.351, 9.304], [1.456, 1.672, 9.998], [1.456, 6.793, 9.998], [0.92, 4.233, 9.998], [0.92, 9.353, 9.998], [-0.002, 0.558, 10.688], [-0.0, 5.668, 10.696], [2.367, 3.112, 10.701], [2.384, 8.237, 10.685], [4.015, 2.346, 11.056], [4.027, 7.462, 11.065], [3.104, 4.901, 11.069], [3.109, 10.028, 11.054], [1.625, 3.179, 12.408], [1.682, 8.34, 12.393], [0.708, 0.633, 12.4], [0.735, 5.76, 12.397], [2.364, 4.962, 12.774], [2.352, 10.127, 12.744], [4.722, 2.431, 12.765], [4.813, 7.536, 12.742], [3.8, 3.864, 13.492], [3.858, 8.969, 13.465], [3.28, 1.305, 13.445], [3.321, 6.409, 13.514], [2.334, 2.744, 14.231], [2.456, 7.914, 14.163], [-0.037, 0.197, 14.161], [-0.018, 5.345, 14.231], [1.576, 4.499, 14.511], [1.7, 9.712, 14.568], [0.672, 1.927, 14.576], [0.821, 7.143, 14.468], [3.413, 9.271, 16.67], [6.035, 11.044, 16.478], [3.765, 12.694, 16.723], [6.006, 14.427, 16.578], [3.41, 16.134, 16.801], [5.641, 7.509, 16.51], [3.505, 7.605, 18.894], [5.881, 9.3, 18.798], [3.533, 10.968, 18.853], [5.937, 12.674, 18.858], [3.526, 14.388, 18.902], [5.86, 16.109, 18.87], [3.518, 9.277, 21.103], [5.894, 10.984, 21.103], [3.518, 12.69, 21.103], [5.894, 14.397, 21.103], [3.518, 16.104, 21.103], [5.894, 7.57, 21.103], [3.518, 7.57, 23.434], [5.894, 9.277, 23.434], [3.518, 10.984, 23.434], [5.894, 12.691, 23.434], [3.518, 14.397, 23.434], [5.894, 16.104, 23.434]]}, "run_times": ["search of a film's placings with PET-MAD (84 atoms): 47 s on 16 vCPUs (Intel Xeon).", "r²SCAN+rVV10 relaxation of a slab, 5 runs (24 to 84 atoms): 54 to 218 s each on 16 vCPUs (AMD EPYC, Intel Xeon).", "r²SCAN+rVV10 levels of a slab (84 atoms): 47 s on 16 vCPUs (Intel Xeon)."]}